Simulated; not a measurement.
{"formula": "Ba2AmTiO6", "space_group": "Fm-3m", "property": "effective masses", "method": {"name": "r²SCAN without spin–orbit coupling or phonons, as the bare bands' conductivity masses, averaged over each edge's carriers at 300 K", "program": "The DFT code and BoltzTraP2 26.3.1"}, "notes": ["The distance to the next band is the least at one k-point, among the states within 0.1 eV of the edge.", "The masses are averaged over magnetic domains.", "The moments are held in their order, which a real crystal may have lost at 300 K. Another order, even of nearly the same energy, can halve or double a heavy mass.", "In reality an actinide's 5f bands are much changed by spin–orbit coupling and by correlation, which are left out, so the figures for any edge that is made of them are only a rough guide.", "The remaining notes are on the crystal's structure and ground state.", "Nearly all the compounds of Am from which the hull is built are copies of like elements' compounds, so a missing competing phase is likelier than usual.", "A partly filled 5f shell has several states in r²SCAN, and a calculation can end in one that is up to 0.1 eV per atom above the lowest, with another gap and another ranking of the magnetic orders. In our tests against measurement, r²SCAN bound trivalent americium too weakly, by about 0.8 eV for each Am atom, and tetravalent by 0.4. So it can make americium divalent where it really isn't.", "r²SCAN puts the filled 5f levels of americium too high and the empty ones too low, so the real gap may be much wider than r²SCAN's, as it was by 1.5 to 2 eV in our tests of three dioxides.", "r²SCAN can choose the wrong magnetic order, or give one to a crystal that really has none."], "caution": "Some of these results are doubtful; see the notes after them.", "structure": {"cell": {"a": 8.375}, "sites": [["Ba", "8c", 0.25, 0.25, 0.25], ["Am", "4a", 0, 0, 0], ["Ti", "4b", 0.5, 0.5, 0.5], ["O", "24e", 0.2638, 0, 0]], "relaxed_in": "r²SCAN", "starting_structure": "a guess, made by putting other elements into another crystal's structure, with its cell estimated from like compounds, by learned potentials and a fit to DFT's volumes"}, "values": {"electron_mass_mₑ": 15, "electron_density_of_states_mass_mₑ": 15, "effective_density_of_conduction_states_at_300_K_per_cm3": 1.4e+21, "distance_to_the_next_conduction_band_of_its_spin_eV": 0.0, "hole_mass_mₑ": 3.3, "hole_density_of_states_mass_mₑ": 4.4, "effective_density_of_valence_states_at_300_K_per_cm3": 2.3e+20, "distance_to_the_next_valence_band_of_its_spin_eV": 0.31}, "ground_state": {"method": "r²SCAN", "program": "dft", "energy_above_hull_meV_per_atom": 25, "magnetic_order": "antiferromagnetic"}, "notes_on_the_results": {"notes": ["The gap of these bands, 0.97 eV, is well under HSE06's, 2.65, so their edges may be other states than the real ones, or have other shapes.", "The magnetic cell is twice as large as the crystal's primitive cell. That folds the bands, so the next band can be the same one, brought from another wavevector.", "The remaining notes are on the crystal's structure and ground state.", "The ground state's moments on americium are the spins alone, without the orbital moments that spin–orbit coupling brings. The real moments on americium, and their order, may be quite different, or they may vanish.", "A distortion to a lower symmetry strains the crystal by up to 1.4% and shifts atoms by up to 0.04 Å, which is averaged out in the structure that is given."], "on_the_method": {"known_error": "We have no test on magnets or on bands as narrow as its electrons' and holes', whose masses depend strongly on the functional, and whose real carriers often hop as small polarons."}}, "run_times": {"this_property": ["r²SCAN single point with band energies, 5 runs (20 atoms, 147 k-points, spin-polarised): from 71 s (bands at 57 k-points) to 3.2 min (bands at 265 k-points) on 16 vCPUs (Intel Xeon), summing to 11 min.", "BoltzTraP2, band interpolation and Boltzmann transport (20 atoms, 8 bands, 575 irreducible k-points): 4 s on 4 vCPUs (AMD EPYC).", "Together these used 3.1 vCPU-hours."]}}